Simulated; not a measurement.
{"formula": "Zr5Si3", "space_group": "P6_3/mcm", "property": "sound speeds, the Debye temperature, and rough estimates of the thermal conductivity", "method": {"name": "Christoffel's equation for sound, starting from the crystal as relaxed in revTPSS", "program": "VASP 6.6.1", "run_in": "revTPSS", "by_quantity": ["Debye temperature, longitudinal speed of sound, transverse speed of sound: revTPSS, from the elastic constants"], "in_general": "The elastic constants, from strained cells in the ground state's own method, give the speeds and the Debye temperature. Cahill's model gives the conductivity of a glass, and Slack's formula a rough one for the crystal, with no scattering calculated and the anharmonicity guessed from Poisson's ratio. In our test on 51 measured crystals, with r²SCAN's elastic constants, Slack's was typically off by a factor of 2.6, either way. The ground state's own program gives the stresses. Our own scripts fit the elastic constants to them, and apply the published formulas."}, "structure": {"cell": {"a": 7.954, "c": 5.53}, "sites": [["Zr", "4d", "1/3", "2/3", 0], ["Zr", "6g", 0.2529, 0, 0.25], ["Si", "6g", 0.6093, 0, 0.25]], "relaxed_in": "revTPSS", "starting_structure": "a measured one from the Crystallography Open Database"}, "values": {"longitudinal_sound_speed_of_a_polycrystal_in_km/s": 6.61, "shear_sound_speed_of_a_polycrystal_in_km/s": 3.93, "Debye_mean_of_the_sound_speeds_in_km/s": 4.34, "highest_sound_speed_in_any_direction_in_km/s": 6.86, "lowest_sound_speed_in_any_direction_in_km/s": 3.77, "acoustic_impedance_of_a_polycrystal_in_MRayl": 39.2, "Debye_temperature_from_the_elastic_constants_in_K": 485, "least_lattice_thermal_conductivity_at_300_K_by_Cahill's_model_in_W/(m_K)": 0.97, "lattice_thermal_conductivity_at_300_K_by_Slack's_formula_in_W/(m_K)": null}, "notes_on_the_results": {"notes": ["Sound, from the elastic constants by VASP's revTPSS: in a polycrystal 6.61 km/s lengthwise and 3.93 in shear, from a bulk modulus of 137 GPa, a shear modulus of 91.2 GPa and a density of 5.92 g/cm³. Its acoustic impedance is 39.2 MRayl.", "The three waves' speeds in km/s are 6.86, 3.92 and 3.77 along a; 6.58, 3.77 and 3.77 along c. Over all directions they range from 3.77 to 6.86.", "Debye temperature: 485 K, from a mean speed of 4.34 km/s, which is over the single crystal's directions and weights the slowest waves most.", "Cahill's model gives 0.97 W/(m K) at 300 K for the conductivity that its lattice would have as a glass, which is roughly the least that it could have.", "In revTPSS it is a metal, whose electrons carry and scatter heat, so Slack's estimate is left out."]}, "run_times": {"this_calculation": ["The learned potential PET-OMat, finite-difference Hessian to precondition DFT's relaxation, 4 runs (16 atoms): 11 to 12 s each on 4 vCPUs (Intel Xeon), summing to 45 s.", "VASP, revTPSS relaxation in a fixed cell for the elastic constants, 2 runs (16 atoms, 704 k-points, 3 steps): 10 to 11 min each on 16 vCPUs.", "VASP, revTPSS relaxation in a fixed cell for the elastic constants, 2 runs (16 atoms, 704 k-points): 26 min (4 steps) and 37 min (5 steps) on 32 vCPUs (Intel Xeon).", "Together these used 39 vCPU-hours."]}}